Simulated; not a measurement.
{"material": "amorphous Sb₂₈Se₆₂Te₁₀", "nominal_atomic_percent": {"Sb": 28.0, "Se": 62.0, "Te": 10.0}, "how_its_cells_were_made": "A learned potential (a NEP) cooled 6 melts of about 100 atoms (starting temperature 1200 K) at 0.7 K/ps, under 0.3 GPa, and another, PET-MAD, annealed them. VASP, in r²SCAN+rVV10 without spin, then relaxed each glass's atoms and volume at 0 K. The melts were cooled under a load, which was chosen to bring six trial glasses near their measured densities. So fast a quench leaves more disorder than a real glass has, and the composition may really crystallise or unmix.", "cell": "Number 1 of 6. One cell's values scatter about the glass's.", "atoms_in_the_cell": {"Sb": 28, "Se": 62, "Te": 10}, "structure": {"method": "A learned potential's quench, last relaxed in r²SCAN+rVV10 by our DFT code.", "cubic_cell_side_angstrom": 14.561, "positions_angstrom": {"Sb": [[3.88, 8.11, 10.7], [8.03, 5.09, 6.24], [10.94, 0.48, 12.66], [5.28, 13.31, 7.19], [4.3, 0.09, 0.37], [11.43, 0.53, 7.48], [7.8, 8.51, 8.5], [4.03, 4.02, 11.93], [12.87, 12.56, 1.23], [4.64, 2.5, 6.18], [6.39, 1.56, 9.97], [8.47, 7.11, 2.67], [0.94, 6.1, 14.05], [3.82, 10.22, 4.22], [13.87, 12.53, 12.29], [1.36, 5.05, 7.99], [0.04, 3.26, 11.64], [14.02, 3.14, 4.94], [4.79, 7.37, 14.17], [8.8, 2.59, 13.91], [0.45, 9.13, 6.83], [2.57, 1.11, 9.34], [2.29, 11.64, 0.78], [12.34, 12.91, 4.7], [11.88, 9.02, 4.45], [10.22, 9.84, 0.59], [13.35, 7.35, 9.74], [7.57, 10.7, 5.09]], "Se": [[0.26, 11.43, 3.41], [7.49, 10.96, 7.71], [5.75, 12.49, 4.51], [14.54, 3.05, 8.92], [9.35, 4.87, 12.68], [13.75, 0.01, 6.32], [9.44, 10.96, 10.86], [2.98, 13.56, 2.37], [13.14, 0.48, 11.23], [5.92, 2.23, 12.5], [3.77, 4.82, 14.44], [10.8, 7.52, 1.61], [12.86, 6.41, 13.7], [12.7, 10.4, 6.58], [0.61, 9.29, 9.37], [9.47, 2.94, 9.2], [0.05, 3.66, 0.1], [8.8, 7.61, 6.19], [4.99, 5.05, 3.25], [4.04, 9.87, 1.69], [10.59, 2.25, 5.78], [3.9, 12.54, 13.44], [10.19, 13.22, 6.17], [8.08, 12.76, 11.82], [3.73, 11.19, 7.78], [5.2, 1.76, 3.44], [14.19, 9.21, 3.2], [3.24, 0.22, 6.4], [11.35, 2.11, 0.08], [10.55, 6.42, 9.71], [2.22, 1.85, 12.04], [7.43, 3.75, 1.23], [13.38, 5.07, 3.28], [6.97, 5.31, 8.7], [7.51, 5.99, 0.48], [1.8, 4.07, 5.66], [4.04, 3.24, 8.87], [1.59, 12.58, 10.97], [0.08, 13.87, 14.38], [10.82, 11.04, 3.25], [9.66, 4.65, 3.4], [1.35, 5.61, 11.49], [11.99, 14.54, 2.71], [5.21, 5.5, 5.47], [6.63, 13.51, 0.53], [5.57, 7.15, 8.18], [5.4, 10.22, 10.72], [8.22, 0.39, 1.51], [2.75, 8.63, 13.05], [5.84, 8.78, 4.86], [6.94, 1.54, 6.84], [8.5, 14.38, 10.15], [11.19, 8.59, 8.99], [2.94, 6.41, 2.81], [11.49, 5.62, 4.58], [13.74, 6.45, 7.2], [5.72, 6.57, 11.81], [2.59, 7.69, 4.63], [14.21, 10.15, 14.1], [4.69, 14.16, 10.03], [11.02, 12.71, 13.93], [0.63, 1.51, 3.27]], "Te": [[10.76, 4.4, 7.42], [1.98, 2.95, 1.7], [10.91, 3.49, 11.23], [12.66, 8.72, 12.67], [0.13, 13.2, 8.9], [7.45, 0.86, 4.05], [6.34, 10.1, 13.18], [1.54, 11.94, 6.78], [7.58, 9.85, 1.52], [8.88, 9.02, 12.43]]}}, "density": {"method": "The volume that VASP's r²SCAN+rVV10 gave after the learned potential's quench.", "known_error": "It was about 4% under the measured density in 32 chalcogenide glasses and films.", "g_per_cm3": 5.15}, "thermal_conductivity": {"method": "Calculated by the harmonic theory of Allen and Feldman, in r²SCAN+rVV10 without spin, by our plane-wave PAW DFT code. That relaxed the cell's atoms again at its volume, to 0.003 eV/Å, and found its force constants by perturbation theory, at 300 eV and Γ. They were interpolated to 4×4×4 wavevectors. The long-ranged forces of the Born charges are left out in this cell, where the filled and empty levels at that k-point, which may be a defect's, lie within 0.5 eV, and the levels there are smeared by 0.05 eV. A mode's diffusivity sums its couplings to the others by the heat flux, and we gave that sum's delta function a Gaussian's standard deviation of 0.32 meV, which is four spacings of the lower half of the modes. The modes have Bose–Einstein statistics, and the structure is frozen at every temperature. Anharmonicity, the long free paths of sound waves, any electrons' heat and a film's interfaces are left out.", "known_error": "It usually reads low, and it failed its check on changes. For about 35 chalcogenide glasses and films at room temperature, it gave a median of about 0.75 of the measured value, and 0.6 to 1.15 for eight in ten. Most bulk selenides read about 0.7, as did Ge₂Sb₂Te₅, the best-measured film, while one laboratory's films and two Te-rich glasses mostly read high. It followed the changes among bulk Ge–Ga–Se glasses, but among like tellurides it did worse than assuming none. Other temperatures are unchecked, and many such glasses soften or crystallise below 600 K.", "cautions": ["Some of these results are doubtful; see the notes after them."], "at_300_k_w_per_m_k": 0.161, "along_x_y_and_z_at_300_k_w_per_m_k": [0.141, 0.164, 0.176], "by_temperature_w_per_m_k": {"100 K": 0.148, "150 K": 0.155, "200 K": 0.158, "250 K": 0.16, "300 K": 0.161, "400 K": 0.161, "500 K": 0.162, "600 K": 0.162}, "notes_on_the_results": {"cautions": ["In this cell, some interpolated modes away from Γ are imaginary, and are left out."]}}, "run_times": ["r²SCAN+rVV10 relaxation, perturbation theory and Allen–Feldman sums in our DFT code (100 atoms): 1,141 s on 16 vCPUs (AMD EPYC)."]}